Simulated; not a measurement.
{"formula": "Ba4Sn5Ge2", "space_group": "P2/m", "property": "Bader charges", "method": {"name": "r²SCAN, with Bader's analysis of the density", "program": "our DFT code", "known_error": "In our tests on over 100 crystals, our DFT code's and VASP's mean charges of an element differed by 0.01 e in the median, and by about 0.3 e at most, in perchlorates, where our DFT code's match a calculation with all the electrons."}, "notes": ["Sites are numbered by element in the order of the structure's list, and are given only where an element's atoms differ by 0.05 e or more.", "A Bader charge is not an oxidation state: in a salt it's usually smaller, and in an alloy it also counts how the atoms share the space.", "Our own script averages the atoms' charges, and gives any maximum of the density on a bond between two like atoms of a non-metal or metalloid to those atoms.", "Electrons between the atoms, as in an electride, count as an atom's unless the density has a maximum there.", "The values leave out spin–orbit coupling."], "values": {"mean_charges_e": {"Ba": 1.22, "Sn": -0.66, "Ge": -0.79}, "charges_of_unlike_sites_e": {"Sn1": -0.52, "Sn2": -0.67, "Sn3": -0.71}, "mean_basin_volumes_Å3": {"Ba": 30.2, "Sn": 38.5, "Ge": 30.6}}, "structure": {"cell": {"a": 7.97, "b": 5.215, "c": 9.018, "beta": 90.83}, "sites": [["Ba", "2m", 0.2458, 0, 0.3786], ["Ba", "2m", 0.2792, 0, 0.8634], ["Sn", "1b", 0, 0.5, 0], ["Sn", "2n", 0.0815, 0.5, 0.6479], ["Sn", "2n", 0.3816, 0.5, 0.1251], ["Ge", "2n", 0.4226, 0.5, 0.6196]], "relaxed_in": "r²SCAN", "starting_structure": "a calculated one from the Alexandria database"}, "ground_state": {"method": "r²SCAN", "program": "our DFT code", "energy_above_hull_meV_per_atom": 74, "magnetic_order": "none"}, "run_times": {"this_property": ["Our DFT code, r²SCAN single point with Bader charges (11 atoms, 240 k-points): 16 s on 16 vCPUs (AMD EPYC)."]}}